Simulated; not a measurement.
{"formula": "BaZn3(CO3)4", "space_group": "R32", "property": "refractive index and optical absorption", "method": {"name": "r²SCAN by independent particles, moved to HSE06's gap, without excitons, local fields, phonons or spin–orbit coupling", "program": "dft", "known_error": "In our tests on 54 crystals with direct gaps over 1.2 eV, it missed the refractive index measured below the gap by 3% on average, while Abbe numbers were about a quarter too high, and absorption near the edge was often only half the measured."}, "notes": ["Local fields, which are strong in a molecule or a molecular ion, would lower the index most along its bonds, and can halve the birefringence, though they hardly changed a carbonate's.", "Coordinates of k are in the reciprocal axes of the conventional cell.", "The remaining notes are on the crystal's structure and ground state.", "The gap in r²SCAN is typically 20 to 30% too narrow, by our tests."], "values": {"refractive_index_at_long_wavelengths": 1.72, "electronic_permittivity": 2.97, "refractive_index_at_589_nm": 1.74, "refractive_index_at_589_nm_by_polarisation": {"across c": 1.8, "along c": 1.62}, "birefringence_at_long_wavelengths": 0.166, "birefringence_at_589_nm": 0.175, "abbe_number": 60, "onset_of_direct_absorption_at_1_per_μm_eV": 6.71, "onset_above_band_gap_eV": 0.81, "onset_of_direct_absorption_at_10_per_μm_eV": 7.2, "direct_absorption_at_589_nm_per_μm": 0, "efficiency_of_an_ideal_solar_cell_0.5_μm_thick_by_direct_absorption_percent": 0.0}, "structure": {"cell": {"a": 9.662, "c": 8.147}, "sites": [["Ba", "3a", 0, 0, 0], ["Zn", "9d", 0.5454, 0, 0], ["C", "3b", 0, 0, 0.5], ["C", "9e", 0.4519, 0, 0.5], ["O", "9e", 0.5874, 0, 0.5], ["O", "9e", 0.8661, 0, 0.5], ["O", "18f", 0.0093, 0.2131, 0.1995]], "relaxed_in": "r²SCAN", "starting_structure": "a calculated one from the Alexandria database"}, "ground_state": {"method": "r²SCAN", "program": "dft", "energy_above_hull_meV_per_atom": 55, "magnetic_order": "none"}, "notes_on_the_results": {"notes": ["Every transition is moved up by 1.37 eV, which makes the least direct gap 6.06 eV, as in HSE06. The band gap in HSE06 is 5.90 eV, and without phonons nothing is absorbed between the two.", "The transition across r²SCAN's least direct gap, at a point near k = (0, 0, 0.82), is forbidden or nearly so: its Kane energy 2|p|²/m is under 0.01 eV. The first transition at that point whose mean Kane energy is 1 eV or more lies 1.40 eV higher.", "Direct absorption that is under 1 per μm, but can still matter in a thick piece, begins at the least direct gap of 6.06 eV.", "Some polarisation reaches 1 per μm at 6.68 eV, and at 6.82 eV all of them do, a spread of 0.14 eV. By axis, it is first reached at 6.68 eV across c and 6.82 eV along c.", "Up to 13 eV, the mean ε₂, smoothed by 0.1 eV, has a peak of 3.9 at 8.7 eV.", "The onsets share the error of HSE06's gap. In our tests on crystals other than halides to which it gave 4 to 6 eV, HSE06 missed 14 measured band gaps by 0.4 eV on average, nearly always too narrow, and 28 edges of absorption by as much, either way."]}, "run_times": {"this_property": ["HSE06 single point with band energies (20 atoms, 3×3×3 k-mesh, bands at 5 k-points): 29 s on 16 vCPUs (AMD EPYC).", "r²SCAN single point with independent-particle optics (20 atoms, 100 k-points, 124 bands, k·p interpolation between the k-points): 48 s on 4 vCPUs (AMD EPYC).", "r²SCAN single point with independent-particle optics (20 atoms, 100 k-points, 1 k-point for the optics, 40 empty bands): 26 s on 4 vCPUs (AMD EPYC).", "Together these used 13 vCPU-minutes."]}}